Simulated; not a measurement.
{"formula": "RhV3S6", "space_group": "P-1", "property": "altermagnetism and spin splitting", "method": {"name": "r²SCAN", "program": "dft", "known_error": "Its classing of a given order agreed with a second analysis for all 137 antiferromagnets in our tests, so it is as sure as the calculated order and structure."}, "notes": ["These values belong to the calculated collinear order, which may well not be the real one, and another order would have others.", "The remaining notes are on the crystal's structure and ground state.", "r²SCAN can give a metal moments that are too large, or that the real one lacks, and can choose the wrong order."], "caution": "The crystal's structure or ground state is in some doubt; see the notes after the results.", "values": {"is_altermagnet": false, "largest_spin_moment_within_a_sphere_μB": 1.43}, "structure": {"cell": {"a": 5.844, "b": 5.91, "c": 6.522, "alpha": 90.22, "beta": 116.41, "gamma": 120.05}, "sites": [["Rh", "1a", 0, 0, 0], ["V", "1g", 0, 0.5, 0.5], ["V", "2i", 0.3513, 0.1745, 0.5157], ["S", "2i", 0.1584, 0.9132, 0.7462], ["S", "2i", 0.1577, 0.7457, 0.2449], ["S", "2i", 0.4986, 0.5899, 0.7507]], "relaxed_in": "r²SCAN", "starting_structure": "a calculated one from the Alexandria database"}, "ground_state": {"method": "r²SCAN", "program": "dft", "energy_above_hull_meV_per_atom": 40, "magnetic_order": "antiferromagnetic"}, "notes_on_the_results": {"notes": ["In the calculated order, spins are opposed in all of the V2–V2 pairs at 3.35 Å and in all at 3.39 Å. An element's sites are numbered as they come in the structure. The real crystal's pattern can be another.", "It isn't an altermagnet, since a translation takes one spin's atoms to the other's, which makes the two spins' bands the same at every k-point. None of the orders that were searched is one.", "The remaining notes are on the crystal's structure and ground state.", "The ground state's bands, in r²SCAN, touch or overlap only slightly, and that functional can close a real gap."]}}